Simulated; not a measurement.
{"formula": "Cs3IO5", "space_group": "Cmcm", "property": "point defect", "of": {"defect": "interstitial Cs"}, "method": {"name": "r²SCAN supercell at one k-point, searched from several starting structures in PBEsol, corrected for its size, and set against HSE06's band edges", "program": "VASP 6.6.1, with our DFT code for the band edges and the permittivity, and pydefect 0.10.1 for the correction"}, "notes": ["Charges from +1 to −3 were calculated, in a supercell of 54 atoms whose images lie 9.7 Å apart. There, at one mean-value k-point, away from Γ, VASP relaxed ten defect structures with PBEsol, and then, with r²SCAN, the best at each charge that the defect held. A relaxation stops, often at its first step in the second functional, once it is predicted to gain under 4 meV more in the first or 8 meV in the second, and that gain is counted. One that runs out of steps may have up to 50 meV left. The size correction (after Kumagai and Oba) uses a static permittivity of 7.9 to 9.3 by axis.", "Only its likeliest places were calculated, so a lower one may have been missed. Only the nearest neighbours are listed, so longer bonds may be left out.", "The remaining notes are on the crystal's structure and ground state.", "The gap in r²SCAN is typically 20 to 30% too narrow, by our tests."], "caution": "Some of these results are doubtful; see the notes after them.", "structure": {"cell": {"a": 9.696, "b": 8.817, "c": 9.321}, "sites": [["Cs", "4c", 0, 0.2008, 0.25], ["Cs", "8e", 0.2711, 0, 0], ["I", "4c", 0, 0.7415, 0.25], ["O", "4c", 0, 0.5339, 0.25], ["O", "8f", 0, 0.1685, 0.5722], ["O", "8g", 0.1921, 0.7481, 0.25]], "relaxed_in": "r²SCAN", "starting_structure": "a calculated one from the Materials Cloud three-dimensional crystals database, as copied in the data set Massive Atomic Diversity"}, "values": {"stable_charges": null, "transition_levels": null, "formation_energy_with_fermi_level_at_valence_band_top_eV": null, "formation_energy_with_fermi_level_in_mid_gap_eV": null}, "ground_state": {"method": "r²SCAN", "program": "our DFT code", "energy_above_hull_meV_per_atom": 0, "magnetic_order": "none"}, "notes_on_the_results": {"notes": ["The band edges are HSE06's, by our DFT code, 4.0 eV apart. Aligned by the mean electrostatic potential, HSE06's valence-band top lies 0.86 eV below r²SCAN's, and its conduction-band bottom 0.34 eV above r²SCAN's, whose gap is 2.77 eV with the supercell's settings. These values leave out spin–orbit coupling, which hardly changes the ground state's gap. Unless it is said below, a deep level stays put while those edges move, so its depth changes by that edge's shift.", "The defect's levels aren't settled, since at a charge of +1, −1 and −3 the whole cell rearranged. Started from the same rearrangement, the perfect supercell gains nothing that matters in PBEsol, so the rearrangement is the defect's own, and reaches too far for this cell.", "The study goes on without counting those runs of the defect, so none of the numbers below is settled. That leaves no calculated state at a charge of −3, though one there may be stable. It may lie far lower, so any formation energy below may be far too high, and any charge beyond those that were calculated is a guess. As the Fermi level rises through the gap, the defect's charge goes from +1 to 0, then −2. (+1/0) lies 2.38 eV above the valence-band top and 1.59 eV below the conduction-band bottom. (0/−2) lies 3.55 eV above the valence-band top and 0.43 eV below the conduction-band bottom. It takes more than one electron at once (negative U), and there the charge −1 lies 0.22 eV higher.", "At a charge of +1, it has 5 O at 2.64 to 3.11 Å and 1 Cs at 3.17 Å, and 2 Cs atoms have moved 1.1 to 1.2 Å away from it. At a charge of 0, with one unpaired electron and 95% of the atoms' spin on four O and one I, it has 6 O at 2.83 to 3.22 Å, 3 Cs at 3.30 to 3.39 Å and 1 I at 3.38 Å, and 2 O atoms have moved 1.3 to 1.6 Å away from it. At a charge of −2, with one unpaired electron and 94% of the atoms' spin on four O and one I, it has 5 O at 2.79 to 3.10 Å, 3 Cs at 3.23 to 3.32 Å and 1 I at 3.33 Å, and 2 Cs atoms have moved 0.8 to 1.0 Å away from it.", "Formation energy, not settled: 2.24 eV with the Fermi level in mid-gap (0.25 eV at the valence-band top and 1.77 eV at the conduction-band bottom), with a chemical potential, counted from the element at 0 K, of −1.61 eV for Cs, in equilibrium with solid Cs₅IO₆ (structure by analogy) and solid CsI from the Materials Project. By these energies the crystal can't form from I₂ and O₂ at 1000 K and 1 bar (−1.06 eV for I and −1.10 eV for O), so the growth that needs the least of those gases is taken, whether or not it is the best.", "At a charge of 0 the defect can capture a hole from the valence-band top, which frees 2.38 eV. Its luminescence isn't settled, since its levels aren't, so these numbers are only for information. The atoms then rearrange, by 27.2 amu^½ Å in mass-weighted distance, and give 0.96 eV to phonons, so the emission peaks at 1.43 eV. Of that relaxation, 0.30 eV is the correction for the cell's size, mostly for the ions' polarisation beyond it. The motion and its forces are only those within the cell. An atom moves by 1.5 Å or more, so that distance is too long if a like site lies nearer. By the forces that set off that motion, the phonons' mean energy is 62 meV, and so the Huang–Rhys factor is 15. That makes the band 0.58 eV wide at half its height in the cold, and 0.63 eV at 300 K. The two states' parabolas cross 0.53 eV up, which is the classical barrier to capture without light. Any error in HSE06's gap passes into these energies.", "At a charge of +1, −1 and −3 at least one starting structure didn't settle, or rearranged the whole cell, and is left out. At a charge of −2 the defect has more electrons than its kind usually holds. The extra electrons may be trapped on the host's atoms beside it, and no run shows whether they would be lower if trapped far away.", "These further numbers aren't settled. States at a charge of +1, −1 and −3 aren't counted, since the whole cell rearranged. If they are counted, then by r²SCAN's own states, at +1, 0, −1, −2 and −3, (+1/−1) lies 1.23 eV below the conduction-band bottom, and (−1/−3) lies 0.69 eV below the conduction-band bottom. The formation energy in mid-gap is then 1.74 eV, under the conditions of growth that favour the defect most."], "on_the_method": {"known_error": "This sort of defect wasn't checked systematically, but donors' levels deeper than 0.1 eV were 0.4 eV from measured ones on average, and anion vacancies' 0.6 eV; formation energies were 0.5 eV off for Schottky and Frenkel pairs, nearly all in halides, and a like calculation of neutral oxygen vacancies was 0.8 eV off."}}, "run_times": {"this_property": ["Our DFT code, r²SCAN single point (18 atoms, 32 k-points): 17 s on 4 vCPUs (AMD EPYC).", "Our DFT code, HSE06 single point (18 atoms, 32 k-points): 71 s on 16 vCPUs (AMD EPYC).", "Our DFT code, r²SCAN single point with band energies (18 atoms, 64 k-points, bands at 4 k-points): 28 s on 4 vCPUs (AMD EPYC).", "Our DFT code, r²SCAN DFPT Γ-point phonons, permittivity and Born charges with their ground state (18 atoms, 36 k-points, further k-points of its own for the field's response): 55 s on 16 vCPUs (Intel Xeon).", "pydefect, finite-size charge corrections, 16 runs: 2 s each on 4 vCPUs, summing to 32 s.", "Its runs, timed or not, include those on the perfect crystal, and any on an element, but not those behind its hull of competing phases."]}}